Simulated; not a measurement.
{"formula": "CuIrTaO6", "space_group": "P4_2nm", "property": "refractive index and optical absorption", "method": {"name": "r²SCAN by independent particles, moved to HSE06's gap, without excitons, local fields, phonons or spin–orbit coupling", "program": "dft", "known_error": "We have no test on magnets, and in our tests on 54 other crystals with direct gaps over 1.2 eV, it missed the refractive index measured below the gap by 3% on average."}, "notes": ["Spin–orbit coupling, which is left out, may change the gap and this spectrum.", "The onsets share the error of HSE06's gap. In our tests on 44 magnetic insulators of 3d metals, HSE06 missed the measured gap, mostly an edge of absorption, by 0.7 eV on average, and was usually too wide.", "The remaining notes are on the crystal's structure and ground state.", "r²SCAN binds monovalent Cu in oxides too weakly against divalent Cu and the metal, by about 0.1 eV for each Cu atom in our test against measurement. So it makes Cu₂O unstable against CuO and Cu, though the real one is stable.", "The magnetic orders were compared without spin–orbit coupling, which is strong on Ir, and can change which is lowest.", "r²SCAN can choose the wrong magnetic order, or give one to a crystal that really has none."], "caution": "Some of these results are doubtful; see the notes after them.", "structure": {"cell": {"a": 4.602, "c": 9.23}, "sites": [["Cu", "2a", 0, 0, 0], ["Ir", "2a", 0, 0, 0.3371], ["Ta", "2a", 0, 0, 0.6656], ["O", "4c", 0.1986, 0.1986, 0.5041], ["O", "4c", 0.1981, 0.1981, 0.1764], ["O", "4c", 0.2064, 0.2064, 0.8279]], "relaxed_in": "r²SCAN", "starting_structure": "a calculated one from the Alexandria database"}, "values": {"refractive_index_at_long_wavelengths": 3.52, "electronic_permittivity": 12.4, "refractive_index_at_589_nm": 2.81, "refractive_index_at_589_nm_by_polarisation": {"across c": 2.8, "along c": 2.89}, "birefringence_at_long_wavelengths": 0.535, "birefringence_at_589_nm": 1.018, "abbe_number": null, "onset_of_direct_absorption_at_1_per_μm_eV": 1.53, "onset_above_band_gap_eV": 0.05, "onset_of_direct_absorption_at_10_per_μm_eV": 1.59, "direct_absorption_at_589_nm_per_μm": 55, "efficiency_of_an_ideal_solar_cell_0.5_μm_thick_by_direct_absorption_percent": 30.5}, "ground_state": {"method": "r²SCAN", "program": "dft", "energy_above_hull_meV_per_atom": 72, "magnetic_order": "antiferromagnetic"}, "notes_on_the_results": {"notes": ["Every transition is moved up by 1.13 eV, which makes the least direct gap 1.52 eV, as in HSE06. The band gap in HSE06 is 1.49 eV, and without phonons nothing is absorbed between the two.", "The transition across r²SCAN's least direct gap is forbidden or nearly so: its Kane energy 2|p|²/m is under 0.01 eV. No transition at that point up to 3.0 eV higher has a mean Kane energy of 1 eV. But absorption is strong just above that gap, so the transition across the least direct gap doesn't describe the edge.", "The polarisations' onsets lie close together: their spread, from where one reaches 1 per μm to where all do, is 0.04 eV.", "Up to 9 eV, the mean ε₂, smoothed by 0.1 eV, has peaks of 28 at 1.7 eV, 5.8 at 3.6 eV and 5.5 at 7.2 eV.", "Light of 589 nm lies above the direct gap, so the index there is the real part of a complex one, which we haven't tested and which can change fast with the wavelength. The mean index doesn't rise from 656 nm to 486, where it is 3.75 and 1.80, so it has no Abbe number.", "Sunlight (AM1.5G) offers 29.4 mA/cm² above the band gap of 1.49 eV, of which a film 500 nm thick on a mirror, with no reflection at its front, absorbs 27.9. With only the radiative loss of a perfect absorber with that gap, a film's efficiency would be 30.5%. That is as uncertain as the absorption near the edge.", "The shift exceeds the gap that it corrects, so the strength of the absorption near the edge is uncertain. Where that absorption is strong, the index is uncertain too, even at long wavelengths. In a magnet one shift for all transitions is crude, and those within an ion's own shell, which colour many such crystals, are missing. Its magnetic order, with its orbitals, has less symmetry than the given structure, and so adds to any difference between polarisations. Domains, or warmth, would average that part out. If p, d or f levels of Ir form a band edge, spin–orbit coupling mixes them, which can brighten a weak or forbidden transition, though not one that parity forbids.", "The order of its spins splits polarisations that the given structure makes alike, so the spread of the onsets is unsure, and the birefringence may owe something to that order.", "HSE06 can hold up moments and open a false gap in a compound of a 4d or 5d metal that is really a metal, as many ruthenates and molybdates are.", "The remaining notes are on the crystal's structure and ground state.", "In its magnetic order, a distortion strains the crystal by up to 0.5% and shifts atoms by up to 0.05 Å, which is averaged out in the structure that is given.", "The ground state's band edges weren't searched for again with spin–orbit coupling, so its gap with that may be too wide.", "Without a U, the gap in r²SCAN of a compound with moments on an open d shell can be several times too narrow."]}, "run_times": {"this_property": ["HSE06 single point with band energies (36 atoms, 20 k-points, bands at 11 k-points, spin-polarised): 3.5 min on 16 vCPUs (Intel Xeon).", "r²SCAN single point with independent-particle optics (36 atoms, 256 k-points, 302 bands, k·p interpolation between the k-points, spin-polarised): 8.9 min on 16 vCPUs (Intel Xeon).", "r²SCAN single point with independent-particle optics (36 atoms, 256 k-points, 1 k-point for the optics, 81 empty bands, spin-polarised): 7.3 min on 16 vCPUs (Intel Xeon).", "Together these used 5.3 vCPU-hours."]}}